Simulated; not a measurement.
{"formula": "Ag3CuS2", "space_group": "I4_1/a", "property": "band gap under pressure", "method": {"name": "r²SCAN, from cells of slightly less and more volume with the shape and atoms relaxed, at 0 K", "program": "dft", "known_error": "In our tests of r²SCAN on nine mostly stiff crystals without moments, the gap's dE/d ln V was on average 1.0 eV from the measured one and its dE/dP 7 meV per GPa, though a soft crystal's error per GPa can be many times that."}, "notes": ["The remaining notes are on the crystal's structure and ground state.", "r²SCAN puts Cu's and Ag's filled d levels too high, so such a compound's gap is typically 0.6 to 1.1 eV too narrow, and can close."], "caution": "Some of these results are doubtful; see the notes after them.", "structure": {"origin_choice": 2, "cell": {"a": 9.183, "c": 10.935}, "sites": [["Ag", "8c", 0, 0, 0], ["Ag", "16f", 0.1421, 0.0044, 0.5757], ["Cu", "8e", 0, 0.25, 0.4723], ["S", "16f", 0.0145, 0.4847, 0.7776]], "relaxed_in": "r²SCAN", "starting_structure": "a calculated one from the Materials Project"}, "values": {"gap_slope_with_pressure_meV_per_GPa": null, "gap_slope_with_log_volume_eV": null, "least_direct_gap_slope_with_log_volume_eV": null, "hydrostatic_bulk_modulus_GPa": 36.6}, "ground_state": {"method": "r²SCAN", "program": "dft", "energy_above_hull_meV_per_atom": 13, "band_gap_eV": 1.35, "magnetic_order": "none"}, "notes_on_the_results": {"notes": ["With 2% less and more volume (steps of 0.02 in ln V), and the shape and atoms relaxed, the pressure changes by +0.75 and −0.72 GPa, which is a bulk modulus of 36.6 GPa. Each 1% of volume changes a by 0.61% and c by −0.22%.", "The r²SCAN gap changes by −55 meV when squeezed and by +23 meV when stretched. Those make no single slope. The squeezed side alone gives a dE/d ln V of 2.76 eV and the stretched side 1.15, and neither counts as a result.", "The least direct gap changes by −55 meV when squeezed and by +39 meV when stretched. Those make no single slope. The squeezed side alone gives a dE/d ln V of 2.76 eV and the stretched side 1.95, and neither counts as a result.", "The remaining notes are on the crystal's structure and ground state.", "The crystal's relaxation moved far from the starting structure."]}, "run_times": {"this_property": ["r²SCAN relaxation in a fixed cell, 7 runs (24 atoms, 96 k-points): from 16 s (1 step) to 32 s (4 steps) on 16 vCPUs (AMD EPYC), summing to 2.6 min.", "r²SCAN single point with band energies, 2 runs (24 atoms, 3×3×3 k-mesh, bands at 14 k-points): 20 to 21 s each on 4 vCPUs (AMD EPYC).", "r²SCAN single point with band energies (24 atoms, 3×3×3 k-mesh, bands at 14 k-points): 9 s on 16 vCPUs (AMD EPYC).", "Together these used 48 vCPU-minutes."]}}